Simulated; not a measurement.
{"formula": "MgRh2B", "space_group": "Pmma", "property": "orbital make-up of the electronic states", "method": {"name": "r²SCAN, with Löwdin's projections of the states", "program": "our DFT code", "known_error": "In our tests on 61 crystals, our DFT code and VASP agreed within 0.05 eV on a centre and 1 point on a share nine times in ten, but another choice of orbitals often changes a share by 10 to 60% of itself, and typically moves a centre by 0.1 eV, or by 0.3 for an early metal's d and 0.7 for a metal's p."}, "notes": ["Our DFT code projects the states on free atoms' orbitals, made orthogonal by Löwdin's method, and our own script averages over energy, so counts and shares are approximate.", "A shell's centre is the mean energy of the middle 80% of its filled states, over all its element's atoms, and its marks are the means around their 10% and 90% points. Its count includes its share of the bonds, so a formally empty shell has one too.", "Energies are from the Fermi level, and states are counted down to −12 eV, or −17 for B 2p. A shell may have gaps between its marks, so its centre is a mean and needn't be a level. Weight in a distant band can pull a mark far out, and the centre too.", "Densities of states are of both spins, and are converged to about 5%, except beside narrow peaks and in dips. Those at the Fermi level are averaged over about 0.1 eV, so beside a steep edge they take in its tail.", "The rest of the states lies in shells that aren't named, such as most elements' outer s, or in no orbital, as between the atoms. Most metals' empty p shells aren't projected on, so their neighbours' counts and shares take in part of that weight."], "values": {"filled_shells": {"Rh 4d": {"electrons_per_atom": 8.4, "centre_eV": -2.76, "lower_mark_eV": -5.6, "upper_mark_eV": -0.9}, "B 2p": {"electrons_per_atom": 2.4, "centre_eV": -4.56, "lower_mark_eV": -6.4, "upper_mark_eV": -1.4}}, "states_at_the_fermi_level_per_eV_per_atom": 0.3, "mean_states_per_eV_per_atom_in_ranges_from_the_fermi_level": {"−1.5 to 0 eV": 0.86, "−0.3 to 0 eV": 0.35, "0 to 0.3 eV": 0.28, "0 to 1.5 eV": 0.27}, "shares_at_the_fermi_level_percent": {"Rh 4d": 66, "B 2p": 13, "the rest": 21}, "states_at_the_fermi_level_per_eV_per_atom_of_its_element": {"Rh 4d": 0.4, "B 2p": 0.16}}, "structure": {"cell": {"a": 5.221, "b": 2.9, "c": 6.838}, "sites": [["Mg", "2e", 0.25, 0, 0.2985], ["Rh", "2b", 0, 0.5, 0], ["Rh", "2f", 0.25, 0.5, 0.6393], ["B", "2e", 0.25, 0, 0.854]], "relaxed_in": "r²SCAN", "starting_structure": "a calculated one from the Open Quantum Materials Database"}, "ground_state": {"method": "r²SCAN", "program": "our DFT code", "energy_above_hull_meV_per_atom": 37, "magnetic_order": "none"}, "notes_on_the_results": {"notes": ["Within 1.5 eV of the Fermi level the density of states, per eV and atom and averaged over about 0.1 eV, is highest (1.41) at the lower end of that range. Within 1.5 eV of the Fermi level it is lowest (0.16) at +0.65 eV."]}, "run_times": {"this_property": ["Our DFT code, r²SCAN single point with density of states (8 atoms, 420 k-points, 2,990-point k-mesh for the density of states): 19 s on 16 vCPUs (AMD EPYC)."]}}